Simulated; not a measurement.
{"formula": "HgCdTe2", "space_group": "Pmn2_1", "property": "point defect", "of": {"defect": "Li on Cd's site"}, "method": {"name": "r²SCAN+rVV10 supercell at one k-point, searched from several starting structures in PBEsol, corrected for its size, and set against HSE06's band edges", "program": "VASP 6.6.1, with our DFT code for the band edges and the permittivity, and pydefect 0.10.1 for the correction", "known_error": "Twenty-four acceptors' levels were 0.26 eV from measured ones on average, and mostly too deep; formation energies were 0.5 eV off for Schottky and Frenkel pairs, nearly all in halides, and a like calculation of neutral oxygen vacancies was 0.8 eV off."}, "notes": ["Only the nearest neighbours are listed, so longer bonds may be left out.", "The remaining notes are on the crystal's structure and ground state.", "The ground state's two gaps alone don't show whether spin–orbit coupling has inverted the bands.", "With spin–orbit coupling a gap in r²SCAN+rVV10 is usually too narrow, unless the bands are inverted, so it needn't be nearer the real one than the gap without."], "caution": "Some of these results are doubtful; see the notes after them.", "values": {"host_band_gap_eV": 0.72, "stable_charges": [0, -1], "transition_levels": [{"charges": "0/-1", "above_valence_band_eV": 0.04, "below_conduction_band_eV": 0.68, "kind": "shallow acceptor"}], "formation_energy_with_fermi_level_at_valence_band_top_eV": {"+1": 0.91, "0": 0.6, "-1": 0.64}, "formation_energy_with_fermi_level_in_mid_gap_eV": 0.28, "growth_for_these_energies": {"favours_the_defect": "most", "chemical_potentials_from_elements_at_0_K_eV": {"Li": -1.77, "Cd": -1.03}, "in_equilibrium_with": ["the phases into which the crystal would decompose, in its place", "elemental Te", "solid CdTe from the Materials Project", "solid Li₂Te from the Materials Project"]}}, "structure": {"cell": {"a": 4.604, "b": 7.965, "c": 7.568}, "sites": [["Hg", "2a", 0, 0.0829, 0], ["Cd", "2a", 0, 0.4177, 0.4997], ["Te", "2a", 0, 0.0841, 0.3739], ["Te", "2a", 0, 0.4173, 0.8729]], "relaxed_in": "r²SCAN+rVV10", "starting_structure": "a calculated one from the Alexandria database"}, "ground_state": {"method": "r²SCAN+rVV10", "program": "our DFT code", "energy_above_hull_meV_per_atom": 9, "magnetic_order": "none"}, "notes_on_the_results": {"notes": ["Charges from +1 to −1 were calculated, in a supercell of 48 atoms whose images lie 11.0 Å apart. There, at one mean-value k-point, away from Γ, VASP relaxed ten defect structures with PBEsol, and then, with r²SCAN+rVV10, the best at each charge that the defect held. A relaxation stops, often at its first step in the second functional, once it is predicted to gain under 4 meV more in the first or 8 meV in the second, and that gain is counted. One that runs out of steps may have up to 50 meV left. The size correction (after Kumagai and Oba) uses a static permittivity of 13.5 to 14.5 by axis, from our DFT code's perturbation theory with r²SCAN. That functional gives this crystal a direct gap of only 0.34 eV, so the permittivity is a rough one, from a coarse k-mesh that avoids the points of high symmetry.", "Aligned by the mean electrostatic potential, HSE06's valence-band top lies 0.21 eV below r²SCAN+rVV10's, and its conduction-band bottom 0.21 eV above r²SCAN+rVV10's, whose gap is 0.30 eV with the supercell's settings. These values leave out spin–orbit coupling, which narrows the ground state's gap by 0.23 eV. Unless it is said below, a deep level stays put while those edges move, so its depth changes by that edge's shift.", "The level (0/−1) is shallow: no deeper state of its hole was found by a search that began in PBEsol, and a hydrogen-like model with a calculated band mass of 0.55 free-electron masses binds it by roughly 0.038 eV. No positive state was found to be stable in the gap (though the crossing (+1/−1) lies only 0.14 eV inside the valence band).", "At a charge of −1, it has 4 Te at 2.71 to 2.74 Å, where Cd had 4 Te at 2.82 Å.", "At a charge of +1 it or the atoms near it can rearrange, but the best such structure that was found misses being stable by 0.31 eV where it comes nearest: it has 4 Te at 2.61 to 2.77 Å, where Cd had 4 Te at 2.82 Å, and lies 0.6 Å off the site, and 2 Te atoms have moved 0.9 Å off their sites, and two Te have formed a bond of 2.84 Å.", "These energies put the crystal 9 meV per atom above its competing phases of other formulas, which is within the functional's error, so it is taken as level with them, which narrows the chemical potentials' range or fixes them.", "With the Fermi level less than 0.08 eV below the conduction-band bottom its energy is below zero, so it would form until it had pushed the Fermi level back.", "Another form of this crystal is 5 meV per atom lower, so this one may be unstable to a distortion that this supercell can't hold.", "The remaining notes are on the crystal's structure and ground state.", "In r²SCAN+rVV10, a gap as narrow as this crystal's is often half the real one, or less."]}, "run_times": {"this_property": ["Our DFT code, r²SCAN single point, 2 runs (8 atoms): 10 s (45 k-points) and 20 s (144 k-points) on 4 vCPUs.", "Our DFT code, r²SCAN single point with band energies (8 atoms, 90 k-points, bands at 111 k-points): 14 s on 16 vCPUs (AMD EPYC).", "Our DFT code, r²SCAN single point with band energies, 2 runs (8 atoms, 90 k-points, bands at 4 k-points): 15 to 18 s each on 4 vCPUs (AMD EPYC).", "Our DFT code, HSE06 single point (8 atoms, 54 k-points): 1.8 min on 16 vCPUs (AMD EPYC).", "Our DFT code, r²SCAN single point with band energies (8 atoms, 72 k-points, bands at 4 k-points): 15 s on 4 vCPUs (AMD EPYC).", "Our DFT code, r²SCAN DFPT permittivity and Born charges with their ground state (8 atoms, 45 k-points): 3.0 min on 16 vCPUs (AMD EPYC).", "Our DFT code, r²SCAN DFPT Γ-point phonons with their ground state (8 atoms, 45 k-points): 15 min on 16 vCPUs (AMD EPYC).", "pydefect, finite-size charge corrections, 9 runs: 2 to 3 s each on 4 vCPUs, summing to 22 s.", "Its runs, timed or not, include those on the perfect crystal, and any on an element, but not those behind its hull of competing phases."]}}